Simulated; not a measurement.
{"formula": "K2LiNp3S8", "space_group": "P1", "property": "band gap", "method": {"name": "HSE06, without phonons or spin–orbit coupling", "program": "dft", "known_error": "We have no test on such magnets, and in our tests on four magnetic dioxides of actinides HSE06 missed the measured gap by 0.3 eV on average."}, "notes": ["The least direct gap is taken within one spin.", "HSE06's band edges were sought on its k-mesh, at points where the ground state's bands lie at or near their edges, and where its own levels pointed to a narrower gap. So a place that symmetry doesn't fix is usually taken from those bands, and is only rough.", "Spin–orbit coupling, which is left out, splits a partly filled f shell, and may change this gap markedly.", "Coordinates of k are in the reciprocal axes of the conventional cell.", "The remaining notes are on the crystal's structure and ground state.", "A partly filled 5f shell has several states in r²SCAN, and a calculation can end in one that is up to 0.1 eV per atom above the lowest, with another gap and another ranking of the magnetic orders. An order of the 5f electrons can distort a crystal far more here than it really does: in our tests it strained a cubic one by 3.5%.", "The ground state's moments on neptunium are the spins alone, without the orbital moments that spin–orbit coupling brings. The real moments on neptunium, and their order, may be quite different, or they may vanish.", "r²SCAN puts the filled 5f levels of neptunium too high and the empty ones too low, so the real gap may be much wider than r²SCAN's.", "r²SCAN+rVV10 can choose the wrong magnetic order, or give one to a crystal that really has none."], "caution": "The crystal's structure or ground state is in some doubt; see the notes after the results.", "structure": {"cell": {"a": 7.955, "b": 7.962, "c": 8.722, "alpha": 94.12, "beta": 112.56, "gamma": 119.69}, "sites": [["K", "1a", 0, 0, 0], ["K", "1a", 0.2662, 0.6669, 0.9415], ["Li", "1a", 0.2934, 0.1796, 0.4862], ["Np", "1a", 0.2568, 0.6674, 0.4394], ["Np", "1a", 0.7578, 0.6676, 0.4346], ["Np", "1a", 0.7618, 0.1735, 0.4377], ["S", "1a", 0.1848, 0.8843, 0.6283], ["S", "1a", 0.201, 0.4036, 0.6165], ["S", "1a", 0.3217, 0.9368, 0.267], ["S", "1a", 0.3295, 0.4546, 0.2505], ["S", "1a", 0.7049, 0.9059, 0.6211], ["S", "1a", 0.7329, 0.431, 0.627], ["S", "1a", 0.7889, 0.9124, 0.2496], ["S", "1a", 0.8083, 0.4318, 0.2466]], "relaxed_in": "r²SCAN+rVV10", "starting_structure": "a calculated one from the Alexandria database"}, "values": {"band_gap_eV": 1.5, "gap_type": "indirect", "valence_top_at": "zone-boundary point k = (0.5, −0.5, 0)", "conduction_bottom_at": "near k = (0.3, 0.3, −0.31)", "least_direct_gap_eV": 1.61, "least_direct_gap_at": "zone-boundary point k = (0, 0.5, 0)", "band_gap_with_spin_orbit_eV": null}, "ground_state": {"method": "r²SCAN+rVV10", "program": "dft", "energy_above_hull_meV_per_atom": 106, "band_gap_eV": 0.59, "band_gap_with_spin_orbit_eV": 0.54, "magnetic_order": "ferromagnetic", "kind_of_order_is_decided_in_this_method": false}, "notes_on_the_results": {"notes": ["Both edges belong to the majority spin.", "HSE06 with spin–orbit coupling isn't set up here for magnets. The change that the coupling makes in r²SCAN+rVV10 would leave a gap of 1.44 eV, but what it does to this partly filled shell there needn't hold in HSE06.", "The remaining notes are on the crystal's structure and ground state.", "The crystal's relaxation began in space group R3m with 14 atoms in the primitive cell, and didn't keep that symmetry.", "The magnetic order is undecided, since an order that lay near or below parallel spins in rougher runs has no final run on this structure.", "Relaxing the crystal in its magnetic order failed or led to another order, so its structure is not its own minimum."]}, "run_times": {"this_property": ["HSE06 single point with band energies, with its SCF unconverged (14 atoms, 3×3×3 k-mesh, bands at 9 k-points, spin-polarised): 48 s on 16 vCPUs (AMD EPYC).", "HSE06 single point with band energies, 2 runs (14 atoms, 3×3×3 k-mesh, bands at 9 k-points, spin-polarised): 27 to 84 min each on 16 vCPUs (Intel Xeon).", "PBEsol+U single point, with its SCF unconverged (14 atoms, 8 k-points, spin-polarised): 2.4 min on 4 vCPUs (Intel Xeon).", "PBEsol+U single point, 2 runs (14 atoms, 8 k-points, spin-polarised): 40 s to 8.0 min each on 4 vCPUs (Intel Xeon).", "PBEsol+U search for the lowest filling of the orbitals (14 atoms, 8 k-points, spin-polarised, light settings): 5.7 min on 4 vCPUs (Intel Xeon).", "Together these used 31 vCPU-hours."]}}